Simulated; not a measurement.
{"formula": "Fe2N", "space_group": "P-31m", "property": "dilute substitutional solute", "of": {"solute": "Mo"}, "method": {"name": "r²SCAN supercell, relaxed in a fixed cell and corrected for its strain", "program": "dft", "known_error": "In pure non-magnetic metals, plain r²SCAN missed 22 measured heats of solution by 0.13 eV on average and up to 0.5, 32 changes of volume by 0.6 Å³ and up to 3.8, with transition metals' the worst, and 18 bindings with a vacancy by 0.07 eV and up to 0.2, and all three heats at saturation were 0.3 to 0.7 eV too high; no compound was checked; no magnet was checked in this functional."}, "notes": ["One atom of Mo took the place of one of Fe or N in a ferrimagnetic supercell of 72 atoms that repeats every 9.5 Å, and the atoms were relaxed in the fixed cell. Each of four unlike sites was calculated.", "An element's sites are numbered in the order in which the structure lists them.", "The remaining notes are on the crystal's structure and ground state.", "r²SCAN can give a metal moments that are too large, or that the real one lacks, and can choose the wrong order."], "caution": "The crystal's structure or ground state is in some doubt; see the notes after the results.", "structure": {"cell": {"a": 4.902, "c": 4.362}, "sites": [["Fe", "6k", 0.3426, 0, 0.2384], ["N", "1a", 0, 0, 0], ["N", "2d", "1/3", "2/3", 0.5]], "relaxed_in": "r²SCAN", "starting_structure": "a calculated one from the Materials Project"}, "values": {"replaces": "Fe", "heat_of_solution_from_its_element_eV": -0.42, "chemical_potential_of_the_replaced_atom_for_that_heat_from_its_element_eV": -0.04, "heat_of_solution_at_saturation_eV": 0.63, "change_of_volume_Å3_per_solute_atom": 4.6, "solute_moment_μB": -0.3}, "ground_state": {"method": "r²SCAN", "program": "dft", "energy_above_hull_meV_per_atom": 108, "magnetic_order": "ferrimagnetic", "kind_of_order_is_decided_in_this_method": false}, "notes_on_the_results": {"notes": ["Its heat of solution on Fe is −0.42 eV, counted from bcc Mo (space group Im-3m), so dissolving it gives off heat. By these energies the host lies above a mixture of other phases, and so can't grow in equilibrium. The conditions that those would set stand in for its growth, with a chemical potential, counted from the element at 0 K, of −0.04 eV for Fe. Those conditions are richer in its gas than 1 bar at 1000 K, so that limit isn't kept here. The heat would be −0.15 eV on Fe, 3.74 eV on N1 and 4.18 eV on N2. At saturation the heat on Fe is 0.63 eV, with chemical potentials, counted from the elements at 0 K, of −1.05 eV for Mo and −0.04 eV for Fe, in equilibrium with solid Fe₈N from the Materials Project, solid FeN from the Materials Project and solid FeMoN₂ (structure by analogy). That heat depends on how stable solid FeMoN₂ really is, for which only a predicted structure was used. The higher the heat at saturation, the less dissolves. The host lies 108 meV per atom above its competing phases of other formulas, and is taken as level with them for the chemical potentials, which is a convention: setting them by the host and some of those phases could move a heat by many times that much.", "With the Mo on Fe, relaxing moves the nearest atoms: 3 N by 0.07 Å outwards. The Mo ends 0.07 Å off the site, and as nearest neighbours has 3 N at 2.00 Å. By the cell's stress and the host's bulk modulus, each atom of Mo would swell the crystal by 4.6 Å³, or 46% of a mean atom's volume. For the fixed cell's strain, 0.01 eV has been taken off its energy there. The Mo has a moment of 0.29 μB, against the host's. It changes the crystal's net moment by +2.18 μB.", "On Fe the Mo would change the volume by +4.3 Å³, has next to no moment, and has 3 N at 2.02 to 2.08 Å. On N1 it would change the volume by +13.9 Å³, ends 0.83 Å off the site, has next to no moment, and has 6 Fe at 2.17 to 2.56 Å. On N2 it would change the volume by +14.1 Å³, ends 0.87 Å off the site, has a moment of 0.19 μB against the host's, and has 5 Fe at 2.20 to 2.49 Å and 1 N at 2.20 Å.", "No site between the atoms was calculated. Each cell was relaxed again after the Mo had been pushed 0.3 Å off its place, so that no symmetry could hold it. That lowered the cell's energy by 0.72 eV for the lone Mo on N1 and 0.14 eV for the lone Mo on N2, and the results above are for those forms. A lower form may still have been missed. Zero-point motion and the entropy of vibrations are left out.", "The remaining notes are on the crystal's structure and ground state.", "The magnetic order is undecided, since the lowest states are too close to rank with confidence.", "In its magnetic order, a distortion strains the crystal by up to 2.9% and shifts atoms by up to 0.07 Å, which is averaged out in the structure that is given."]}, "run_times": {"this_property": ["Choice of a supercell: 3 s on 16 vCPUs (AMD EPYC).", "r²SCAN single point, 21 runs (spin-polarised): from 16 s (9 atoms, 1,536 k-points) to 26 min (72 atoms, 192 k-points) on 16 vCPUs, summing to 1.9 h.", "r²SCAN relaxation in a fixed cell, 14 runs (72 atoms, 3×3×3 k-mesh, spin-polarised): from 80 s (4 steps) to 14 min (10 steps) on 16 vCPUs, summing to 79 min.", "Together these used 52 vCPU-hours.", "Its runs, timed or not, include those on the perfect crystal, but not any shared ones behind its elements' energies and its competing phases."]}}